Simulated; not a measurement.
{"formula": "RbPbMnCl5", "space_group": "C2/c", "property": "magnetocrystalline anisotropy and orbital moments", "method": {"name": "r²SCAN with spin–orbit coupling, in the projected form, by second variation", "program": "dft", "known_error": "On insulators with first-row d³ or high-spin d⁵ ions in our tests, it missed the measured anisotropy by up to 0.35 meV per magnetic atom. On eight of those in the DFT code, second variation missed by up to 0.13 meV, which was half of that crystal's measured value, and gave the wrong sign for one with a tiny anisotropy. r²SCAN has no unique form for spins that can tilt. On 60 random magnets with small cells, in the DFT code but with older PAW data and coarser k-meshes, the spin–orbit part in its multicollinear form, which we trust less, differed from the projected form's by a median of 21%, and had the other sign for 6. In the projected form, second variation came within 10% of self-consistent runs for 56 of the 58 of those that had both."}, "notes": ["These values belong to the calculated collinear order, which may well not be the real one, and another order would have others.", "With so heavy an element, second variation can be a third off a self-consistent result.", "The anisotropy is for 0 K, and includes the dipolar energy. We haven't tested the orbital moments against measurements.", "An element's sites are numbered as they come in the structure.", "The remaining notes are on the crystal's structure and ground state.", "In our tests on five chlorides and bromides, the gap in r²SCAN with a U was up to 1.5 eV too narrow.", "With spin–orbit coupling a gap in r²SCAN+U+rVV10 is usually too narrow, so it needn't be nearer the real one than the gap without.", "r²SCAN+U+rVV10 can choose the wrong magnetic order, or give one to a crystal that really has none."], "caution": "Some of these results are doubtful; see the notes after them.", "structure": {"cell": {"a": 9.021, "b": 12.526, "c": 9.805, "beta": 112.68}, "sites": [["Rb", "4e", 0, 0.3559, 0.25], ["Pb", "4a", 0, 0, 0], ["Mn", "4e", 0, 0.6846, 0.25], ["Cl", "4e", 0, 0.1038, 0.25], ["Cl", "8f", 0.125, 0.2085, 0.6263], ["Cl", "8f", 0.1712, 0.4276, 0.9443]], "relaxed_in": "r²SCAN+U+rVV10 (U = 1.7 eV on Mn)", "starting_structure": "a calculated one from the Alexandria database"}, "values": {"anisotropy_constant_MJ_per_m3": 0.021, "anisotropy_energy_meV_per_magnetic_atom": 0.033, "easy_axis": "[1 0 0.13]", "hard_axis": "[0.28 0 1]", "direction_is_clear_of_the_known_error": false, "orbital_moments_μB": {"spins along [1 0 0.13]": {"Mn": 0.005}, "spins along b": {"Mn": 0.005}}}, "ground_state": {"method": "r²SCAN+U+rVV10", "program": "dft", "energy_above_hull_meV_per_atom": 86, "magnetic_order": "antiferromagnetic"}, "notes_on_the_results": {"notes": ["In the calculated order, spins are opposed in all of the Mn–Mn pairs at 5.48 Å and in all at 6.74 Å. The real crystal's pattern can be another.", "Spin–orbit coupling is added to the collinear state by second variation. In r²SCAN the spin moments within atomic spheres are Mn ±4.29, Cl2 ±0.04, Cl3 ±0.04 μB. This calculation leaves out the U, so its moments and gap differ from the ground state's. Without spin–orbit coupling, and on a rough k-mesh, the gap is about 3.7 eV.", "The easiest direction comes out as [1 0 0.13]. Spins along b cost 0.0334 meV per magnetic atom more, and along [0.28 0 1], the hardest, 0.0950. The barrier between the first two is K = 0.0210 MJ/m³, to within about 0.0091 from the k-points and their smearing. K is less than semilocal functionals usually miss by in an insulator, so which direction is easier isn't settled.", "In meV per magnetic atom, the energy along b less that along [1 0 0.13] is made of +0.0377 from spin–orbit coupling in second variation and −0.0043 from the dipolar fields between the atoms (without a sample's shape). Half the change in each element's spin–orbit energy is Rb +0.0009, Pb +0.0112, Mn +0.0198, Cl +0.0060. That splits what two elements cause together equally between them, and would add up to the first part if second order were exact.", "Orbital moments are means over a site's atoms, projected on orthogonalised (Löwdin) atomic orbitals, in second variation, and positive where parallel to the atom's spin.", "The dipolar part is summed over the spin density of the run without spin–orbit coupling. It leaves out each atom's field on itself, taking an atom to be all the points that lie nearest to it. With touching spheres as the atoms, it would be −0.0021 meV per magnetic atom, in place of −0.0043.", "In its projected form, r²SCAN sees the spin density only along the direction that is being tested, so a tilt of the spins away from that direction has no exchange field.", "The finest k-mesh has 216 points, with a smearing of 0.05 eV. The directions are compared by their free energies at that smearing. The PAW data and the cutoff, of 528 eV, are the defaults of the DFT code."]}, "run_times": {"this_property": ["r²SCAN single point (16 atoms, 3×3×3 k-mesh, spin-polarised): 74 s on 4 vCPUs (Intel Xeon).", "NumPy and SciPy, dipolar sum over the spin density: 22 s on 4 vCPUs (Intel Xeon).", "r²SCAN single point with force-theorem magnetic anisotropy, continued from the converged state (16 atoms, 3×3×3 k-mesh, 6×6×6 k-mesh for the non-self-consistent bands, spin-polarised): 4.0 min on 4 vCPUs (Intel Xeon).", "Together these used 22 vCPU-minutes."]}}